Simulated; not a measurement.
{"formula": "La6NiAs2", "space_group": "P-62m", "property": "magnetic ground state among collinear orders", "method": {"name": "r²SCAN+rVV10", "program": "dft", "known_error": "On metals with no moment on V to Ni or in an f shell in our tests, it told rightly whether a magnet has a net moment or is an antiferromagnet in 4 of 7, gave moments to 7 of 18 that have no magnetic order, and made weak magnets' moments several times too large. Its competing phases and elements may have used any of our builds. Put on one zero, their energies agreed within 0.13 meV per atom in nine of ten, but about one magnetic run in fifty ended in another state."}, "notes": ["The moments are spins alone, and a site's is that within a sphere whose radius is about 0.4 of its atom's shortest bond.", "A label such as La1 counts that element's sites, in the structure's order."], "caution": "Some of these results are doubtful; see the notes after them.", "values": {"magnetic_order": "antiferromagnetic", "kind_of_order_is_decided_in_this_method": false, "net_moment_μB_per_formula_unit": 0.0, "site_moments_μB": {"La1": [0.18, -0.18, 0.15, -0.15], "La2": [0.09, -0.09, 0.03, -0.03]}, "list_of_orders": [{"order": "the ground state's order (spins opposed in none of the La1–La1 pairs at 4.21 Å and 1/3 at 4.23 Å)", "energy_meV_per_magnetic_atom": -6.7}, {"order": "parallel spins on La1 with the smaller La1 opposed", "energy_meV_per_magnetic_atom": -4.3}, {"order": "parallel spins", "energy_meV_per_magnetic_atom": 0}, {"order": "no moments", "energy_meV_per_magnetic_atom": 14.0}]}, "structure": {"cell": {"a": 8.235, "c": 4.214}, "sites": [["La", "3f", 0.434, 0, 0], ["La", "3g", 0.7633, 0, 0.5], ["Ni", "1a", 0, 0, 0], ["As", "2d", "1/3", "2/3", 0.5]], "relaxed_in": "r²SCAN+rVV10", "starting_structure": "a calculated one from the Alexandria database"}, "ground_state": {"method": "r²SCAN+rVV10", "program": "dft", "energy_above_hull_meV_per_atom": 52}, "notes_on_the_results": {"notes": ["By their coarse meshes of k-points, the list's energies can be several meV off.", "The magnetic order is undecided, since the lowest states are too close to rank with confidence. One of them has a net moment of 0.9 μB per formula unit, and the values are for another. Spins are opposed in 2/9 of the La1–La1 pairs at 4.22 Å and in 1/3 at 5.97 Å. The spins form (100) layers 0.9 to 3.1 Å apart, three up and three down. DFT often gives a metal weak moments that the real one lacks, so this one's may not be real.", "This is the lowest state found from eight collinear starts. The list's distances and energies, per magnetic atom, are from rougher runs with fewer k-points, on the structure relaxed from parallel spins. With the two compared states relaxed and with the full k-points, this state lies 1.1 meV per magnetic atom below the state whose large La spins are parallel. The atoms that count as magnetic here are half of the La.", "In its magnetic order, a distortion strains the crystal by up to 0.4% and shifts atoms by up to 0.02 Å, which is averaged out in the structure that is given."]}}